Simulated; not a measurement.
{"formula": "CaY2Ni", "space_group": "P4/mmm", "property": "magnetic moments under pressure", "method": {"name": "r²SCAN, from cells of slightly less and more volume with the shape and atoms relaxed, at 0 K", "program": "dft", "known_error": "In our tests of r²SCAN on three strongly magnetic metals, the net moment's fall with pressure was within 12% of the measured one in two of them, but three times too small in YFe₂, and in 29 crystals whose d ln m/d ln V was 1 or more, another meta-GGA found no magnetic order in half, and typically differed by a factor of two in the rest."}, "caution": "The crystal's structure or ground state is in some doubt; see the notes after the results.", "values": {"log_moment_slope_with_log_volume": 3.57, "hydrostatic_bulk_modulus_GPa": 42.4}, "structure": {"cell": {"a": 3.45, "c": 9.422}, "sites": [["Ca", "1a", 0, 0, 0], ["Y", "2h", 0.5, 0.5, 0.3308], ["Ni", "1b", 0, 0, 0.5]], "relaxed_in": "r²SCAN", "starting_structure": "a calculated one from the Alexandria database"}, "ground_state": {"method": "r²SCAN", "program": "dft", "energy_above_hull_meV_per_atom": 88, "magnetic_order": "antiferromagnetic"}, "notes_on_the_results": {"notes": ["With 2% less and more volume (steps of 0.02 in ln V), and the shape and atoms relaxed, in the same magnetic order, the pressure changes by +0.88 and −0.81 GPa, which is a bulk modulus of 42.4 GPa. Each 1% of volume changes a by 0.29% and c by 0.42%.", "The integral of the spin density's size, which is 0.24 μB per atom, changes by −7.22% when squeezed and by +7.05% when stretched, so d ln m/d ln V is 3.57.", "The remaining notes are on the crystal's structure and ground state.", "DFT often gives a metal weak moments that the real one lacks, so this one's may not be real."]}, "run_times": {"this_property": ["r²SCAN relaxation in a fixed cell, 7 runs (8 atoms, 392 k-points, spin-polarised): from 21 s (1 step) to 47 s (3 steps) on 16 vCPUs, summing to 4.0 min."]}}